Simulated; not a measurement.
{"formula": "YAuGe", "space_group": "P-62m", "property": "plasma frequency and Fermi velocity", "method": {"name": "r²SCAN", "program": "The DFT code and BoltzTraP2 26.3.1", "known_error": "In our tests on 28 metals, its plasma frequencies missed the measured ones by 13% in the median and were mostly too high, most of all in the magnets Fe and FeSn, at 1.7 and 2.6 times the measured."}, "notes": ["BoltzTraP2 interpolated the bands from 1610 irreducible k-points. The sums over the Fermi surface are at 300 K, without spin–orbit coupling. The plasma frequency is Drude's, unscreened. All electrons are taken to have one mean free path λ, which isn't calculated. Correlations that make electrons heavier are left out."], "caution": "Some of these results are doubtful; see the notes after them.", "structure": {"cell": {"a": 7.144, "c": 4.156}, "sites": [["Y", "3f", 0.4094, 0, 0], ["Au", "3g", 0.7356, 0, 0.5], ["Ge", "1a", 0, 0, 0], ["Ge", "2d", "1/3", "2/3", 0.5]], "relaxed_in": "r²SCAN", "starting_structure": "a calculated one from the Open Quantum Materials Database"}, "values": {"plasma_frequency_eV": 1.27, "rms_fermi_velocity_1e5_m_per_s": 3.27, "resistivity_times_mean_free_path_1e-16_ohm_m2": 115, "lowest_plasma_frequency_eV": 0.93, "highest_plasma_frequency_eV": 1.78, "resistivity_times_mean_free_path_along_best_axis_1e-16_ohm_m2": 60.9, "resistivity_times_mean_free_path_along_worst_axis_1e-16_ohm_m2": 209}, "ground_state": {"method": "r²SCAN", "program": "dft", "energy_above_hull_meV_per_atom": 35, "magnetic_order": "none"}, "notes_on_the_results": {"notes": ["The plasma frequency is 0.93 eV in the ab plane and 1.78 along c, with a root mean square of 1.27. On their own k-mesh, these sums have 0.12 states per eV and atom at the Fermi level.", "The resistivity times λ is 209 × 10⁻¹⁶ Ω m² in the ab plane and 60.9 along c, with a harmonic mean of 115.", "In this method it has few carriers, whose number rests on a slight overlap of the bands, so these figures are only rough.", "The remaining notes are on the crystal's structure and ground state.", "The crystal lies 35 meV per atom above another structure of this formula, a measured one (COD 1510171) in space group P6_3mc."]}, "run_times": {"this_property": ["r²SCAN single point with band energies, 2 runs (9 atoms, 360 k-points): 26 s (bands at 48 k-points) and 37 s (bands at 108 k-points) on 4 vCPUs (AMD EPYC).", "r²SCAN single point with band energies, 8 runs (9 atoms, 360 k-points): from 14 s (bands at 252 k-points) to 28 s (bands at 592 k-points) on 16 vCPUs (AMD EPYC), summing to 2.9 min.", "BoltzTraP2, band interpolation and Boltzmann transport, 5 runs (9 atoms, 6 bands): from 3 s (48 irreducible k-points) to 23 s (1,610 irreducible k-points) on 4 vCPUs (AMD EPYC), summing to 38 s.", "Together these used 53 vCPU-minutes."]}}